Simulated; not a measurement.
{"formula": "SrMn(SeO4)2", "space_group": "R-3", "property": "magnetocrystalline anisotropy and orbital moments", "method": {"name": "r²SCAN with spin–orbit coupling, in the projected form, by second variation", "program": "dft", "known_error": "On insulators with first-row d³ or high-spin d⁵ ions in our tests, it missed the measured anisotropy by up to 0.35 meV per magnetic atom. On eight of those in the DFT code, second variation missed by up to 0.13 meV, which was half of that crystal's measured value, and gave the wrong sign for one with a tiny anisotropy. r²SCAN has no unique form for spins that can tilt. On 60 random magnets with small cells, in the DFT code but with older PAW data and coarser k-meshes, the spin–orbit part in its multicollinear form, which we trust less, differed from the projected form's by a median of 21%, and had the other sign for 6. In the projected form, second variation came within 10% of self-consistent runs for 56 of the 58 of those that had both."}, "notes": ["These values belong to the calculated collinear order, which may well not be the real one, and another order would have others.", "The anisotropy is for 0 K, and includes the dipolar energy.", "The remaining notes are on the crystal's structure and ground state.", "In our tests on oxides of divalent Mn or Ni, the gap in r²SCAN with a U was mostly too narrow, by up to 1.8 eV.", "r²SCAN+U can choose the wrong magnetic order, or give one to a crystal that really has none."], "caution": "Some of these results are doubtful; see the notes after them.", "values": {"anisotropy_constant_MJ_per_m3": -0.091, "anisotropy_energy_meV_per_magnetic_atom": -0.091, "easy_plane_at_right_angles_to": "c", "direction_is_clear_of_the_known_error": false, "field_that_turns_it_out_of_the_plane_T": 0.63, "spin_magnetisation_T": 0.37}, "structure": {"cell": {"a": 5.021, "c": 21.846}, "sites": [["Sr", "3a", 0, 0, 0], ["Mn", "3b", 0, 0, 0.5], ["Se", "6c", 0, 0, 0.2483], ["O", "6c", 0, 0, 0.3237], ["O", "18f", 0.009, 0.3188, 0.7735]], "relaxed_in": "r²SCAN+U (U = 1.7 eV on Mn)", "starting_structure": "a calculated one from the Alexandria database"}, "ground_state": {"method": "r²SCAN+U", "program": "dft", "energy_above_hull_meV_per_atom": 81, "magnetic_order": "ferromagnetic", "kind_of_order_is_decided_in_this_method": false}, "notes_on_the_results": {"notes": ["Spin–orbit coupling is added to the collinear state by second variation. In r²SCAN the spin moments within atomic spheres are Mn 4.27 μB. This calculation leaves out the U, so its moments and gap differ from the ground state's. Without spin–orbit coupling, and on a rough k-mesh, the gap is about 2.3 eV.", "The spins come out lying in the plane at right angles to c. Along c they cost 0.091 meV per magnetic atom more, so K = −0.091 MJ/m³. In our tests on insulators semilocal functionals have missed by as much as this K, so which direction is easiest is in some doubt.", "In meV per magnetic atom, the energy along a less that along c is made of −0.059 from spin–orbit coupling in second variation and −0.032 from the dipolar fields between the atoms (without a sample's shape). Half the change in each element's spin–orbit energy is Sr +0.001, Mn −0.027, Se −0.026, O −0.007. That splits what two elements cause together equally between them, and would add up to the first part if second order were exact.", "Orbital moments projected on orthogonalised (Löwdin) atomic orbitals are all under 0.002 μB.", "As a magnet it has no easy axis, and so no magnetic hardness.", "The dipolar part is summed over the spin density of the run without spin–orbit coupling. It leaves out each atom's field on itself, taking an atom to be all the points that lie nearest to it. With touching spheres as the atoms, it would be −0.034 meV per magnetic atom, in place of −0.032.", "In its projected form, r²SCAN sees the spin density only along the direction that is being tested, so a tilt of the spins away from that direction has no exchange field.", "The finest k-mesh has 648 points, with a smearing of 0.05 eV. The directions are compared by their free energies at that smearing. The PAW data and the cutoff, of 594 eV, are the defaults of the DFT code.", "The remaining notes are on the crystal's structure and ground state.", "The magnetic order is undecided, since the lowest states are too close to rank with confidence.", "The gap depends on the order: in r²SCAN+U and on the same k-points, another state, with opposed spins and no net moment, has a gap that is 0.12 eV wider."]}, "run_times": {"this_property": ["r²SCAN single point (12 atoms, 81 k-points, spin-polarised): 25 s on 4 vCPUs (Intel Xeon).", "NumPy and SciPy, dipolar sum over the spin density: 12 s on 4 vCPUs (Intel Xeon).", "r²SCAN single point with force-theorem magnetic anisotropy, continued from the converged state, 2 runs (12 atoms, 81 k-points, spin-polarised): 59 s and 3.0 min (648-point k-mesh for the non-self-consistent bands) on 4 vCPUs (Intel Xeon).", "Together these used 19 vCPU-minutes."]}}